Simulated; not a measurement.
{"material": "amorphous Ba₀.₇Nb₀.₃O₁.₄₅ on 4H-SiC", "family": "amorphous insulators on GaN and silicon carbide", "design": {"channel": "4H-SiC", "host": "Ba", "guest": "Nb", "share": 0.3, "nitrogen": 0}, "what": "one cell of amorphous Ba₀.₇Nb₀.₃O₁.₄₅", "formula": "Ba28Nb12O58", "method": "Quenched from the melt with the learned potential PET-MAD, which also gave the vibrations, and relaxed with its cell in r²SCAN (our DFT code). The gap with vibrations is from one snapshot, so its difference from the gap at rest is noisy. A gap is at Γ. It passes over one filled level for every 20 anions, and up to as many empty ones that are spread over fewer than ten atoms. Our DFT code is version 0.2.0, and VASP is version 6.6.1, in our patched build r10. PET-MAD gives forces in two ways, as the gradient of its energy and by a quicker direct prediction, which needn't agree with it. This cell was quenched with the gradient, and the glasses in the method's own check against measurements with the direct forces. The optical permittivity is from r²SCAN in VASP.", "check_against_measurements": {"summary": "Barriers for holes were compared with 18 photoemission values from three groups, mostly of simple oxides on GaN. A change of insulator within one group's values was 0.63 eV off, against 1.03 eV for predicting no change, but among the metal oxides alone it was hardly better than predicting no change. Barriers for electrons failed the same check (1.6 eV off, no better than no change), and oxynitrides, the interface's own dipole and the other properties are unchecked.", "properties": {"barrier for holes": {"bar": "missed, with an error in a change of 0.63 eV, where 0.5 was allowed and predicting no change gives 1.03", "least_change_taken_as_resolved": "0.65 eV"}}, "failed": {"barrier for electrons": "an error in a change of 1.63 eV, against a bar of 0.50 and 1.60 for predicting no change"}}, "known_limit": "Against 12 measured cases on GaN and SiC, ten of this method's conduction edges were within about 0.8 eV, as often high as low. MgO's was about 3 eV too low, and that of an oxide of Al and Ti 1.5 eV too high. So a change in the barrier for electrons between insulators was no better than predicting none.", "caveats": ["By our own rule, a cell is partly crystallised if its cations' strongest Bragg peak is over half a perfect crystal's. Glassy ones have 0.15 to 0.4 of it, and some lie between.", "The hybrid's gaps of these glasses can miss those of real films by about 2 eV either way. Silica's is 9.9 eV against a measured 8.9 (Afanas'ev and Stesmans, 2000), and MgO's barriers on GaN are 2.3 eV for holes and 0.1 for electrons, against a measured 1.2 and 2.8 (Supardan and colleagues, 2019)."], "quench_ps": 13.8, "partly_crystallised": false, "density_g_cm3": 4.724, "optical_permittivity_zz": 3.256, "gap_ev": {"r2scan": 3.27, "hse06": 4.131, "dielectric_dependent_pbe0": 5.319, "dielectric_dependent_pbe0_with_vibrations": 5.246}, "cations": {"Ba": {"anions_around": 5.964, "median_bond_angstrom": 2.728}, "Nb": {"anions_around": 4.25, "median_bond_angstrom": 1.854}}, "largest_force_left_ev_angstrom": 0.051, "structure_from_learned_potential": {"lattice_angstrom": [[12.864, 0.0, 0.0], [0.0, 12.864, 0.0], [0.0, 0.0, 12.864]], "sites_fractional": [["O", 0.7498, 0.7993, 0.1315], ["O", 0.3923, 0.8032, 0.3117], ["O", 0.1773, 0.9831, 0.7164], ["O", 0.5164, 0.0767, 0.3752], ["Ba", 0.737, 0.2744, 0.606], ["Nb", 0.0607, 0.8029, 0.2972], ["O", 0.5312, 0.6791, 0.5213], ["Ba", 0.8017, 0.8238, 0.7044], ["Ba", 0.116, 0.2595, 0.4237], ["O", 0.3795, 0.0196, 0.9613], ["O", 0.6796, 0.5163, 0.5146], ["Ba", 0.9921, 0.2948, 0.8953], ["O", 0.6344, 0.3416, 0.9425], ["O", 0.9331, 0.7141, 0.0336], ["O", 0.3709, 0.7094, 0.0196], ["Ba", 0.3164, 0.685, 0.4586], ["Nb", 0.7252, 0.4359, 0.8761], ["O", 0.0418, 0.9454, 0.293], ["Ba", 0.0068, 0.5924, 0.8937], ["Nb", 0.3413, 0.4487, 0.3445], ["O", 0.0716, 0.4386, 0.7663], ["O", 0.0038, 0.4307, 0.5473], ["Ba", 0.5117, 0.5043, 0.6452], ["O", 0.7307, 0.0804, 0.2584], ["Ba", 0.3614, 0.9162, 0.7344], ["Ba", 0.5211, 0.1849, 0.8026], ["Nb", 0.5163, 0.9652, 0.975], ["O", 0.4184, 0.4512, 0.4652], ["Ba", 0.483, 0.8918, 0.4567], ["O", 0.6036, 0.5665, 0.0664], ["O", 0.9912, 0.1255, 0.7831], ["Nb", 0.9457, 0.3539, 0.1652], ["Nb", 0.2998, 0.6638, 0.9032], ["Ba", 0.4211, 0.2234, 0.5233], ["Ba", 0.7258, 0.202, 0.0758], ["Ba", 0.1103, 0.7686, 0.6605], ["Nb", 0.8431, 0.8248, 0.0232], ["O", 0.0319, 0.1243, 0.5537], ["Ba", 0.4797, 0.414, 0.0578], ["O", 0.6658, 0.2454, 0.4238], ["O", 0.3427, 0.2109, 0.8762], ["Nb", 0.6251, 0.154, 0.3213], ["Ba", 0.5418, 0.7091, 0.2061], ["Ba", 0.1496, 0.5442, 0.1441], ["Ba", 0.3095, 0.8598, 0.1447], ["O", 0.8002, 0.3724, 0.19], ["O", 0.8072, 0.3624, 0.7822], ["O", 0.4325, 0.4925, 0.2404], ["O", 0.2183, 0.5273, 0.3452], ["O", 0.6076, 0.0754, 0.9725], ["O", 0.0214, 0.4187, 0.054], ["O", 0.8104, 0.0888, 0.6382], ["O", 0.2098, 0.5622, 0.9495], ["O", 0.9427, 0.6821, 0.7287], ["O", 0.9791, 0.4852, 0.2437], ["Ba", 0.584, 0.69, 0.9172], ["Ba", 0.8387, 0.5398, 0.6478], ["O", 0.1145, 0.7665, 0.4275], ["O", 0.241, 0.0529, 0.115], ["Ba", 0.3519, 0.1394, 0.2575], ["O", 0.569, 0.2421, 0.2219], ["O", 0.5185, 0.8823, 0.091], ["O", 0.6813, 0.6129, 0.3231], ["O", 0.2125, 0.3435, 0.5982], ["Nb", 0.1209, 0.4496, 0.6323], ["Nb", 0.6644, 0.6659, 0.4628], ["O", 0.0222, 0.262, 0.2487], ["O", 0.3132, 0.8423, 0.5625], ["O", 0.6649, 0.5388, 0.7921], ["O", 0.7788, 0.7036, 0.5466], ["O", 0.4062, 0.6182, 0.8162], ["O", 0.9208, 0.9473, 0.0321], ["O", 0.146, 0.1512, 0.949], ["O", 0.1452, 0.7475, 0.1946], ["O", 0.401, 0.1019, 0.669], ["O", 0.8252, 0.4983, 0.9554], ["Ba", 0.8029, 0.5841, 0.1476], ["Ba", 0.2178, 0.1745, 0.7246], ["O", 0.6512, 0.806, 0.3976], ["O", 0.966, 0.9235, 0.6748], ["O", 0.5579, 0.309, 0.6571], ["O", 0.3293, 0.2504, 0.0866], ["Ba", 0.038, 0.0895, 0.1413], ["O", 0.9161, 0.2357, 0.0671], ["Ba", 0.1752, 0.9751, 0.4997], ["Ba", 0.6351, 0.4256, 0.3319], ["Nb", 0.9504, 0.0676, 0.6582], ["Ba", 0.7936, 0.8907, 0.3035], ["O", 0.2143, 0.7687, 0.8454], ["O", 0.9332, 0.7378, 0.296], ["O", 0.2589, 0.1249, 0.4288], ["O", 0.7699, 0.8079, 0.9004], ["Ba", 0.0803, 0.96, 0.876], ["O", 0.5329, 0.8855, 0.8581], ["O", 0.168, 0.5807, 0.5955], ["Nb", 0.2849, 0.1488, 0.9972], ["Ba", 0.0139, 0.5737, 0.4076], ["O", 0.2995, 0.3149, 0.3263]]}, "structure_after_r2scan": {"lattice_angstrom": [[11.8, 0.259, -0.131], [0.259, 13.236, 0.22], [-0.131, 0.22, 13.263]], "sites_fractional": [["O", 0.7476, 0.7578, 0.0753], ["O", 0.4095, 0.8102, 0.3076], ["O", 0.1894, 0.9663, 0.7259], ["O", 0.4955, 0.0816, 0.3635], ["Ba", 0.735, 0.3011, 0.585], ["Nb", 0.0501, 0.8074, 0.3089], ["O", 0.5466, 0.6866, 0.5159], ["Ba", 0.8215, 0.7967, 0.6869], ["Ba", 0.0815, 0.2677, 0.4427], ["O", 0.3872, 0.0088, 0.9851], ["O", 0.6992, 0.5091, 0.5009], ["Ba", 0.9962, 0.2916, 0.9047], ["O", 0.6165, 0.3514, 0.9265], ["O", 0.9756, 0.6715, 0.0516], ["O", 0.3844, 0.7478, 0.0214], ["Ba", 0.3148, 0.7017, 0.4319], ["Nb", 0.7129, 0.4372, 0.8575], ["O", 0.014, 0.9446, 0.3039], ["Ba", 0.0256, 0.5849, 0.8843], ["Nb", 0.3158, 0.4604, 0.3444], ["O", 0.0916, 0.4283, 0.7702], ["O", 0.0274, 0.4469, 0.5528], ["Ba", 0.4909, 0.5139, 0.6228], ["O", 0.7255, 0.0904, 0.2493], ["Ba", 0.3925, 0.9135, 0.7261], ["Ba", 0.5541, 0.1857, 0.7906], ["Nb", 0.5421, 0.965, 0.9886], ["O", 0.4366, 0.5037, 0.4195], ["Ba", 0.4965, 0.8949, 0.4472], ["O", 0.5812, 0.5623, 0.0626], ["O", 0.9679, 0.1251, 0.7939], ["Nb", 0.9588, 0.3446, 0.1705], ["Nb", 0.3045, 0.684, 0.9223], ["Ba", 0.4124, 0.2115, 0.5273], ["Ba", 0.705, 0.2251, 0.0777], ["Ba", 0.1644, 0.7383, 0.6657], ["Nb", 0.8866, 0.7877, 0.0214], ["O", 0.9638, 0.1576, 0.5712], ["Ba", 0.4291, 0.4224, 0.0345], ["O", 0.6542, 0.2407, 0.4198], ["O", 0.3597, 0.1921, 0.8849], ["Nb", 0.6113, 0.1593, 0.316], ["Ba", 0.5414, 0.7069, 0.1919], ["Ba", 0.1365, 0.5665, 0.1541], ["Ba", 0.3156, 0.8844, 0.1512], ["O", 0.7975, 0.3631, 0.1923], ["O", 0.8067, 0.3612, 0.7766], ["O", 0.3507, 0.4732, 0.2097], ["O", 0.191, 0.5475, 0.3589], ["O", 0.6271, 0.0766, 0.9724], ["O", 0.0229, 0.4172, 0.0617], ["O", 0.7453, 0.1199, 0.6757], ["O", 0.2547, 0.561, 0.9732], ["O", 0.9731, 0.6644, 0.7094], ["O", 0.9815, 0.4627, 0.2548], ["Ba", 0.6043, 0.6849, 0.9172], ["Ba", 0.8517, 0.5285, 0.6477], ["O", 0.0911, 0.7656, 0.4414], ["O", 0.2389, 0.064, 0.1283], ["Ba", 0.3041, 0.1776, 0.2665], ["O", 0.5461, 0.2528, 0.2241], ["O", 0.5646, 0.9016, 0.1145], ["O", 0.6893, 0.6041, 0.3123], ["O", 0.2297, 0.3223, 0.6145], ["Nb", 0.1525, 0.441, 0.643], ["Nb", 0.6798, 0.6625, 0.446], ["O", 0.0513, 0.2483, 0.2464], ["O", 0.3165, 0.8452, 0.5562], ["O", 0.6483, 0.5406, 0.773], ["O", 0.8103, 0.6857, 0.5244], ["O", 0.4016, 0.6691, 0.817], ["O", 0.9408, 0.9068, 0.0689], ["O", 0.1434, 0.1363, 0.9437], ["O", 0.166, 0.7637, 0.2271], ["O", 0.4149, 0.0936, 0.6779], ["O", 0.8138, 0.5059, 0.9349], ["Ba", 0.7972, 0.5574, 0.1298], ["Ba", 0.2192, 0.1581, 0.7397], ["O", 0.6697, 0.7958, 0.3785], ["O", 0.9355, 0.9484, 0.6696], ["O", 0.5456, 0.3247, 0.6437], ["O", 0.3146, 0.2525, 0.078], ["Ba", 0.0231, 0.0779, 0.148], ["O", 0.9164, 0.2358, 0.0722], ["Ba", 0.1419, 0.9747, 0.5219], ["Ba", 0.6297, 0.4248, 0.3282], ["Nb", 0.8986, 0.0875, 0.6759], ["Ba", 0.7647, 0.8942, 0.2382], ["O", 0.1738, 0.7539, 0.8706], ["O", 0.9244, 0.7373, 0.2735], ["O", 0.2231, 0.125, 0.4499], ["O", 0.876, 0.7958, 0.8825], ["Ba", 0.0599, 0.9459, 0.8636], ["O", 0.5647, 0.8818, 0.8811], ["O", 0.2437, 0.5518, 0.6265], ["Nb", 0.2888, 0.1418, 0.0018], ["Ba", 0.9713, 0.5789, 0.4033], ["O", 0.2867, 0.33, 0.3832]]}, "run_times": ["r²SCAN and HSE06 on the channel's crystal in our DFT code (8 atoms): 8 s on 16 vCPUs (Intel Xeon).", "melt and quench of the insulator on the channel with PET-MAD, 10 runs (263 atoms): 698 to 8,855 s each on 16 vCPUs (AMD EPYC, Intel Xeon).", "r²SCAN relaxation of the stack in our DFT code, 10 runs (359 atoms): 239 to 1,002 s each on 16 vCPUs (AMD EPYC, Intel Xeon).", "melt, quench and vibrations of the glass with PET-MAD, on its energy's gradient, 6 runs (98 atoms): 3,150 to 3,207 s each on 4 vCPUs (AMD EPYC).", "r²SCAN relaxation of the glass in our DFT code, 6 runs (98 atoms): 204 to 1,724 s each on 16 vCPUs (AMD EPYC, Intel Xeon).", "levels of the glass in our DFT code, once with HSE06 and twice with dielectric-dependent PBE0, 6 runs (98 atoms): 315 to 593 s each on 16 vCPUs (AMD EPYC)."]}